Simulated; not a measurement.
{"material": "HfO2 with Pb on 9.38% of the cation sites and compensating vacancies on 4.69% of the O sites, stress-free", "series": ["HfO2 with 3 X on cation sites and 3 anion vacancies, in a cell of 32 formula units, stress-free: the element X changes", "Fluorite oxides with 3 Pb on cation sites and 3 anion vacancies, in a cell of 32 formula units, stress-free: the host changes", "HfO2 with n Pb on cation sites and n anion vacancies, in a cell of 32 formula units, stress-free: the number n changes"], "method": "Plane-wave PAW DFT in our DFT code, with static nuclei, in a neutral periodic cell of 32 formula units, Hf29Pb3O61. Structures were searched with the learned potential PET-MAD, which also proposed the steps, and relaxed on r²SCAN+rVV10's forces at the k-point (¼, ¼, ¼). Values in r²SCAN, PBEsol and LDA are each relaxed again in that functional, on its own lattice, and HSE06's are single points on the r²SCAN+rVV10 structures. Energies, gaps and charges are taken on four k-points that include Γ, after a search for lower electronic states, which also tries spin in the main method, and in the others if the gap is narrow. A gap is between the last filled and the first empty level there, a defect's included. The smooth cutoff is centred at 570 eV, or 510 eV in HSE06. The cell's edges are free and its angles held, but for the monoclinic phase's own. The polar phase's long axis is a, its polar and spacer layers alternate along b, and its polar axis is c. Space groups are those of the pure oxides. Each phase was tested for a plateau by relaxing its atoms further, towards 0.001 eV/Å, and then its cell if they moved, and any fall of over 0.5 meV per formula unit was kept. The cations are in one fixed quasi-random arrangement. Coordinations are Hoppe's effective ones, with their weighted bond lengths. PET-MAD tried each compensating vacancy or guest anion on each site in turn, separately in each stress-free phase. With several such vacancies that reaches only a few of their arrangements, so a phase's lowest one may lie several to tens of meV per formula unit under the one that is given. The search for the tetragonal phase leans against forms in which Hf and Zr lose their eighth bond, and of two searches for a sevenfold phase, one that keeps it whole is preferred to one that half collapses. Two cells' levels are lined up by the mean electrostatic potential at their O atoms. There is no vibrational, surface or interface energy.", "known_errors": ["The checks against measurements give mean differences, for r²SCAN+rVV10 unless another method is named. Our marks were set beforehand. A value's is in brackets, and changes between compositions or stresses have to be within 50% of their size, with 80% going the right way.", "The polar phase's lattice constants, against measured ones of HfO2 with Ce, Y or Zr and of ZrO2: 0.6% off on 16 values (mark 1%). This met our marks.", "The HSE06 gap, against a film of Hf0.5Zr0.5O2: 6% too high on 1 value (mark 10%). This met our marks.", "The tetragonal phase's energy over the monoclinic's at 0 K, against the heats of that change in hot HfO2 and ZrO2: 28% too high on 2 values (mark 30%); the change is 98% off. This missed our marks.", "Whether the dopants with which one lab found a high remanent polarisation (Y, La, Sr, Ba, Nd, Sm and Er) favour polar over monoclinic HfO2, at 6.25%, more than those with a low one (Al, Ga, In, Mg, Co and Ni): 42 of 42 pairs go the right way. This met our marks. The order within either group wasn't tested.", "Which way HfO2's phases move with more Y, Sr, Ba, Mg or Ce, against experiment: 5 of 6 go the right way. This met our marks. The wrong one is Mg's.", "Other dopants weren't checked, nor the effects of vacancies or strain.", "VASP's r²SCAN+rVV10 differs by 6% on 23 energies (of 36 meV per formula unit on average).", "In undoped crystals, on 33 energies (of 47 meV per formula unit on average), the differences from the RPA are 6% for r²SCAN+rVV10, 33% for r²SCAN, 13% for PBEsol, 35% for LDA and 50% for HSE06.", "A doped cell's stress-free phases are searched twice, the second time harder. So a lower form may remain.", "Another quasi-random arrangement of the dopants changed 84 energies between phases by 24% on average, and 28 meV per formula unit at most."], "doubts": ["Some of these results are doubtful; see the notes after them."], "energy_over_the_polar_phase_meV_per_formula_unit": {"monoclinic (P2₁/c)": {"r²SCAN+rVV10": -6.2, "r²SCAN": -16.6, "PBEsol": -19.1, "LDA": -11.7, "HSE06": -21.0, "methods_agree_on_the_sign": "yes"}, "antipolar orthorhombic (Pbca)": {"r²SCAN+rVV10": -3.9, "r²SCAN": -4.7, "PBEsol": -6.3, "LDA": -3.9, "HSE06": -5.9, "methods_agree_on_the_sign": "yes"}, "tetragonal (P4₂/nmc)": {"r²SCAN+rVV10": -10.7, "r²SCAN": -8.1, "PBEsol": -15.5, "LDA": -23.0, "HSE06": -15.7, "methods_agree_on_the_sign": "yes"}, "non-polar orthorhombic (Pbcn)": {"r²SCAN+rVV10": 72.9, "r²SCAN": 36.3, "PBEsol": 68.6, "HSE06": 21.6, "methods_agree_on_the_sign": "yes among these, but there is no value in LDA"}}, "lowest_of_these": {"r²SCAN+rVV10": "tetragonal", "r²SCAN": "monoclinic", "PBEsol": "monoclinic", "LDA": "tetragonal", "HSE06": "monoclinic"}, "r²SCAN+rVV10_over_the_polar_phase_in_two_other_quasi_random_arrangements_searched_once_meV_per_formula_unit": [{"monoclinic": -13.6, "antipolar": -13.8, "tetragonal": -39.6, "Pbcn": 27.3}, {"monoclinic": -23.1, "antipolar": -18.6, "tetragonal": -39.7, "Pbcn": 49.4}], "changes": {"from": "HfO2, stress-free", "the monoclinic (P2₁/c) phase's energy over the polar phase's, in meV per formula unit": {"r²SCAN+rVV10": 38.0, "r²SCAN": 45.1, "PBEsol": 41.7, "LDA": 37.9, "HSE06": 48.3, "methods_agree_on_the_sign": "yes"}, "the antipolar orthorhombic (Pbca) phase's energy over the polar phase's, in meV per formula unit": {"r²SCAN+rVV10": 15.9, "r²SCAN": 11.3, "PBEsol": 10.4, "LDA": 14.7, "HSE06": 7.5, "methods_agree_on_the_sign": "yes"}, "the tetragonal (P4₂/nmc) phase's energy over the polar phase's, in meV per formula unit": {"r²SCAN+rVV10": -92.0, "r²SCAN": -90.8, "PBEsol": -90.8, "LDA": -91.3, "HSE06": -92.9, "methods_agree_on_the_sign": "yes"}, "the non-polar orthorhombic (Pbcn) phase's energy over the polar phase's, in meV per formula unit": {"r²SCAN+rVV10": 7.0, "r²SCAN": 15.9, "PBEsol": 6.0, "HSE06": 25.7, "methods_agree_on_the_sign": "yes among these, but there is no value in LDA"}, "the polar phase's gap, in eV": {"r²SCAN+rVV10": -1.67, "r²SCAN": -1.61, "PBEsol": -1.53, "LDA": -1.56, "HSE06": -2.07, "methods_agree_on_the_sign": "yes"}, "the polar phase's last filled and first empty levels, in eV": {"HSE06": [0.78, -1.3]}}, "phases": {"polar orthorhombic (Pca2₁)": {"search": "PET-MAD relaxed 403 starts, of which 218 kept this phase, and r²SCAN+rVV10 refined 4.", "r²SCAN+rVV10": {"a_b_c_A": [5.282, 5.009, 5.107], "volume_per_cation_site_A3": 33.78, "by_element": {"Pb": {"coordination": 5.6, "bond_A": 2.42, "bader_charge_e": 1.36}, "Hf": {"coordination": 6.4, "bond_A": 2.119, "bader_charge_e": 2.72}, "O": {"coordination": 3.2, "bond_A": 2.125, "bader_charge_e": -1.36}}, "mean_anion_shifts_from_fluorite_A": {"tetragonal_along_a": 0.36, "polar_along_c": 0.277, "antipolar_along_c": 0.291}, "rms_shift_from_the_pure_phase_A": 0.18}, "r²SCAN": {"a_b_c_A": [5.304, 5.028, 5.126]}, "PBEsol": {"a_b_c_A": [5.279, 5.013, 5.108]}, "LDA": {"a_b_c_A": [5.227, 4.968, 5.06]}, "gap_eV": {"r²SCAN+rVV10": 3.31, "r²SCAN": 3.37, "PBEsol": 2.85, "LDA": 2.81, "HSE06": 4.07}, "lowest_sites_found": [{"what": "anion vacancy", "bonded_sites": ["Hf", "Hf", "Pb"], "nearest_dopant_A": 2.0, "nearest_vacancy_A": 2.8}, {"what": "anion vacancy", "bonded_sites": ["Hf", "Hf", "Pb"], "nearest_dopant_A": 2.0, "nearest_vacancy_A": 2.8}, {"what": "anion vacancy", "bonded_sites": ["Hf", "Hf", "Pb"], "nearest_dopant_A": 2.0, "nearest_vacancy_A": 6.9}]}, "monoclinic (P2₁/c)": {"search": "PET-MAD relaxed 259 starts, of which 222 kept this phase, and r²SCAN+rVV10 refined 11.", "r²SCAN+rVV10": {"a_b_c_A": [5.271, 5.052, 5.23], "angles_deg": [90.0, 90.0, 98.1], "volume_per_cation_site_A3": 34.47, "by_element": {"Pb": {"coordination": 4.8, "bond_A": 2.377, "bader_charge_e": 1.35}, "Hf": {"coordination": 6.4, "bond_A": 2.117, "bader_charge_e": 2.71}, "O": {"coordination": 3.3, "bond_A": 2.123, "bader_charge_e": -1.35}}}, "r²SCAN": {"a_b_c_A": [5.312, 5.086, 5.23], "angles_deg": [90.0, 90.0, 98.3]}, "PBEsol": {"a_b_c_A": [5.289, 5.067, 5.221], "angles_deg": [90.0, 90.0, 98.4]}, "LDA": {"a_b_c_A": [5.227, 5.012, 5.184], "angles_deg": [90.0, 90.0, 98.3]}, "gap_eV": {"r²SCAN+rVV10": 3.21, "r²SCAN": 3.23, "PBEsol": 2.76, "LDA": 2.75, "HSE06": 3.9}, "last_filled_and_first_empty_levels'_shifts_from_the_polar_phase_eV": {"HSE06": [0.1, -0.06]}, "lowest_sites_found": [{"what": "anion vacancy", "bonded_sites": ["Hf", "Hf", "Pb"], "nearest_dopant_A": 2.1, "nearest_vacancy_A": 2.8}, {"what": "anion vacancy", "bonded_sites": ["Hf", "Hf", "Pb"], "nearest_dopant_A": 2.1, "nearest_vacancy_A": 2.8}, {"what": "anion vacancy", "bonded_sites": ["Hf", "Hf", "Pb"], "nearest_dopant_A": 2.1, "nearest_vacancy_A": 7.4}]}, "antipolar orthorhombic (Pbca)": {"search": "PET-MAD relaxed 355 starts, of which 220 kept this phase, and r²SCAN+rVV10 refined 3.", "r²SCAN+rVV10": {"a_b_c_A": [5.259, 5.027, 5.123], "volume_per_cation_site_A3": 33.86, "by_element": {"Pb": {"coordination": 5.7, "bond_A": 2.44, "bader_charge_e": 1.38}, "Hf": {"coordination": 6.4, "bond_A": 2.119, "bader_charge_e": 2.72}, "O": {"coordination": 3.2, "bond_A": 2.124, "bader_charge_e": -1.36}}}, "r²SCAN": {"a_b_c_A": [5.272, 5.047, 5.141]}, "PBEsol": {"a_b_c_A": [5.258, 5.028, 5.124]}, "LDA": {"a_b_c_A": [5.213, 4.982, 5.077]}, "gap_eV": {"r²SCAN+rVV10": 3.12, "r²SCAN": 3.27, "PBEsol": 2.72, "LDA": 2.6, "HSE06": 3.83}, "last_filled_and_first_empty_levels'_shifts_from_the_polar_phase_eV": {"HSE06": [0.31, 0.08]}, "lowest_sites_found": [{"what": "anion vacancy", "bonded_sites": ["Hf", "Hf", "Pb"], "nearest_dopant_A": 2.0, "nearest_vacancy_A": 3.4}, {"what": "anion vacancy", "bonded_sites": ["Hf", "Hf", "Pb", "Pb"], "nearest_dopant_A": 2.2, "nearest_vacancy_A": 3.4}, {"what": "anion vacancy", "bonded_sites": ["Hf", "Hf", "Pb"], "nearest_dopant_A": 2.0, "nearest_vacancy_A": 6.1}]}, "tetragonal (P4₂/nmc)": {"search": "PET-MAD relaxed 443 starts, of which 205 kept this phase, and r²SCAN+rVV10 refined 18.", "r²SCAN+rVV10": {"a_b_c_A": [5.104, 5.164, 5.098], "volume_per_cation_site_A3": 33.59, "by_element": {"Pb": {"coordination": 6.0, "bond_A": 2.438, "bader_charge_e": 1.4}, "Hf": {"coordination": 6.6, "bond_A": 2.133, "bader_charge_e": 2.73}, "O": {"coordination": 3.4, "bond_A": 2.141, "bader_charge_e": -1.36}}, "rms_shift_from_the_pure_phase_A": 0.39, "share_of_Hf_and_Zr_with_eight_bonds_of_those_that_vacancies_allow": 0.33}, "r²SCAN": {"a_b_c_A": [5.118, 5.183, 5.11]}, "PBEsol": {"a_b_c_A": [5.104, 5.16, 5.097]}, "LDA": {"a_b_c_A": [5.057, 5.108, 5.055]}, "gap_eV": {"r²SCAN+rVV10": 3.6, "r²SCAN": 3.66, "PBEsol": 3.21, "LDA": 3.19, "HSE06": 4.33}, "last_filled_and_first_empty_levels'_shifts_from_the_polar_phase_eV": {"HSE06": [0.26, 0.52]}, "lowest_sites_found": [{"what": "anion vacancy", "bonded_sites": ["Hf", "Hf", "Pb", "Pb"], "nearest_dopant_A": 2.1, "nearest_vacancy_A": 3.3}, {"what": "anion vacancy", "bonded_sites": ["Hf", "Hf", "Hf", "Pb"], "nearest_dopant_A": 2.1, "nearest_vacancy_A": 3.3}, {"what": "anion vacancy", "bonded_sites": ["Hf", "Hf", "Hf", "Pb"], "nearest_dopant_A": 2.1, "nearest_vacancy_A": 6.3}]}, "non-polar orthorhombic (Pbcn)": {"search": "PET-MAD relaxed 395 starts, of which 190 kept this phase, and r²SCAN+rVV10 refined 12.", "r²SCAN+rVV10": {"a_b_c_A": [5.625, 4.965, 5.198], "volume_per_cation_site_A3": 36.29, "by_element": {"Pb": {"coordination": 5.0, "bond_A": 2.394, "bader_charge_e": 1.36}, "Hf": {"coordination": 5.6, "bond_A": 2.073, "bader_charge_e": 2.72}, "O": {"coordination": 2.8, "bond_A": 2.081, "bader_charge_e": -1.36}}}, "r²SCAN": {"a_b_c_A": [5.715, 4.944, 5.246]}, "PBEsol": {"a_b_c_A": [5.628, 4.969, 5.199]}, "gap_eV": {"r²SCAN+rVV10": 3.68, "r²SCAN": 3.8, "PBEsol": 3.21, "HSE06": 4.4}, "last_filled_and_first_empty_levels'_shifts_from_the_polar_phase_eV": {"HSE06": [-0.24, 0.1]}, "lowest_sites_found": [{"what": "anion vacancy", "bonded_sites": ["Hf", "Hf", "Pb"], "nearest_dopant_A": 2.0, "nearest_vacancy_A": 5.3}, {"what": "anion vacancy", "bonded_sites": ["Hf", "Hf", "Pb"], "nearest_dopant_A": 2.0, "nearest_vacancy_A": 5.3}, {"what": "anion vacancy", "bonded_sites": ["Hf", "Hf", "Pb"], "nearest_dopant_A": 2.0, "nearest_vacancy_A": 6.9}]}}, "r²SCAN+rVV10_structure_of_the_polar_phase": {"cell_A": [[10.564, 0.0, 0.0], [0.0, 10.018, 0.0], [0.0, 0.0, 10.214]], "fractional_positions": {"Pb": "0.9938 0.9711 0.9966; 0.2526 0.4850 0.2446; 0.4981 0.4854 0.4992", "Hf": "0.0135 0.0107 0.4991; 0.9855 0.2456 0.2482; 0.9803 0.2475 0.7539; 0.0184 0.5202 0.0030; 0.0204 0.5112 0.4975; 0.9898 0.7412 0.2540; 0.9867 0.7364 0.7325; 0.2360 0.0203 0.2568; 0.2321 0.0055 0.7507; 0.2547 0.2351 0.9849; 0.2510 0.2396 0.5172; 0.2319 0.5162 0.7486; 0.2722 0.7470 0.0020; 0.2657 0.7493 0.4966; 0.5179 0.0086 0.9990; 0.5230 0.0139 0.5073; 0.5066 0.2317 0.2388; 0.4830 0.2430 0.7581; 0.5129 0.5128 0.9948; 0.4851 0.7500 0.2523; 0.4839 0.7419 0.7454; 0.7423 0.0106 0.2501; 0.7356 0.0151 0.7483; 0.7708 0.2514 0.0011; 0.7738 0.2467 0.5015; 0.7346 0.5131 0.2541; 0.7334 0.5149 0.7552; 0.7518 0.7384 0.0095; 0.7627 0.7407 0.4990", "O": "0.1509 0.1694 0.1405; 0.1128 0.1537 0.3827; 0.1273 0.1447 0.6312; 0.1155 0.1520 0.8742; 0.0500 0.4186 0.1772; 0.1966 0.4180 0.4589; 0.0663 0.4163 0.6843; 0.1849 0.4176 0.9368; 0.1270 0.6672 0.1164; 0.1157 0.6486 0.3764; 0.1310 0.6518 0.6202; 0.1140 0.6519 0.8681; 0.0718 0.9225 0.2098; 0.1898 0.9276 0.4402; 0.0655 0.9111 0.6821; 0.1972 0.9098 0.9220; 0.3897 0.1255 0.1200; 0.3655 0.1656 0.3686; 0.3845 0.1128 0.6199; 0.3655 0.1055 0.8707; 0.3177 0.3427 0.6890; 0.4280 0.3395 0.9444; 0.3991 0.6290 0.1132; 0.3621 0.6377 0.3663; 0.3724 0.6163 0.6270; 0.3667 0.6084 0.8720; 0.3234 0.8630 0.1686; 0.4283 0.8707 0.4167; 0.3237 0.8495 0.6738; 0.4431 0.8452 0.9214; 0.6413 0.1457 0.1237; 0.6179 0.1469 0.3757; 0.6348 0.1564 0.6267; 0.6119 0.1458 0.8787; 0.5468 0.4153 0.1879; 0.6949 0.4053 0.4210; 0.5678 0.4160 0.7188; 0.6884 0.4240 0.9442; 0.6333 0.6418 0.1266; 0.6235 0.6589 0.3711; 0.6348 0.6463 0.6285; 0.6148 0.6520 0.8769; 0.5762 0.9142 0.1741; 0.6886 0.9161 0.4315; 0.5710 0.9138 0.6767; 0.6985 0.9155 0.9306; 0.8853 0.1164 0.1247; 0.8681 0.1083 0.3750; 0.8849 0.1089 0.6245; 0.8542 0.1271 0.8656; 0.8110 0.3432 0.1829; 0.9413 0.3421 0.4312; 0.8166 0.3493 0.6766; 0.9297 0.3582 0.9246; 0.8800 0.6119 0.1234; 0.8682 0.6078 0.3729; 0.8832 0.6050 0.6208; 0.8681 0.6405 0.8762; 0.8253 0.8476 0.1735; 0.9344 0.8395 0.4360; 0.8206 0.8453 0.6845"}}, "notes_on_the_results": {"doubts": ["The cell that is listed as tetragonal is so only on average. It has distorted with the cell's own period, and only 33% of the Hf and Zr that could have eight bonds keep them. An undistorted tetragonal phase would lie higher.", "In LDA, the Pbcn phase relaxed to a structure nearer to the polar phase. It ended 0.19 Å rms from the pure polar phase, with 0 atoms over 0.7 Å from its sites, and 11% of the way to another variant of it."]}, "run_times": ["one phase's search with PET-MAD, and its r²SCAN+rVV10 relaxations in our DFT code, 20 runs (93 atoms): 930 to 13,972 s each on 8 vCPUs (AMD EPYC, Intel Xeon).", "tighter r²SCAN+rVV10 relaxations of the phases in our DFT code, 15 runs (93 atoms): 105 to 389 s each on 8 vCPUs (Intel Xeon).", "r²SCAN+rVV10 single points in our DFT code, with a search for lower electronic states and Bader charges (93 atoms): 3,445 s on 8 vCPUs (Intel Xeon).", "the phases, bands and saddle relaxed again in r²SCAN, in our DFT code, with steps from PET-MAD (93 atoms): 3,156 s on 8 vCPUs (Intel Xeon).", "tighter r²SCAN relaxations of the phases in our DFT code (93 atoms): 673 s on 8 vCPUs (Intel Xeon).", "r²SCAN single points in our DFT code, with a search for lower electronic states (93 atoms): 1,413 s on 8 vCPUs (Intel Xeon).", "the phases, bands and saddle relaxed again in PBEsol, in our DFT code, with steps from PET-MAD (93 atoms): 1,671 s on 8 vCPUs (Intel Xeon).", "tighter PBEsol relaxations of the phases in our DFT code (93 atoms): 791 s on 8 vCPUs (Intel Xeon).", "PBEsol single points in our DFT code, with a search for lower electronic states (93 atoms): 244 s on 8 vCPUs (Intel Xeon).", "the phases, bands and saddle relaxed again in LDA, in our DFT code, with steps from PET-MAD (93 atoms): 1,446 s on 8 vCPUs (AMD EPYC).", "tighter LDA relaxations of the phases in our DFT code (93 atoms): 220 s on 8 vCPUs (Intel Xeon).", "LDA single points in our DFT code, with a search for lower electronic states (93 atoms): 302 s on 8 vCPUs (Intel Xeon).", "HSE06 single points in our DFT code, with a search for lower electronic states (93 atoms): 2,388 s on 16 vCPUs (AMD EPYC).", "r²SCAN+rVV10 single points in our DFT code, with a search for lower electronic states, 2 runs (93 atoms): 159 to 205 s each on 16 vCPUs (AMD EPYC).", "HSE06 single points in our DFT code, with a search for lower electronic states (93 atoms): 15 s on one H100."]}